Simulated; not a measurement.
{"formula": "Sc4CoAu3", "space_group": "P4/mmm", "property": "optical response and colour of a metal", "method": {"name": "r²SCAN", "program": "dft", "known_error": "In our tests on 21 metals, its reflectance near 633 nm missed the measured one by 4 percentage points in the median, but by 19 to 28 in copper, TiN and AuAl₂, and in an earlier test by 38 in VN."}, "notes": ["The spectrum is that of independent particles, without local fields or spin–orbit coupling. The free electrons' damping isn't calculated, but taken as 0.1 eV. The transitions between bands are smeared by 0.1 eV, and their lifetimes, which would smooth peaks and dips, are left out.", "A reflectance is a flat surface's at normal incidence, and the colour is that of its mirror reflection in daylight. They and ε are means over polarisations. The film is free-standing and has that mean ε, and the sunlight is AM1.5G. The sphere is far smaller than the wavelength, and a value for a range is a mean over photon energy. The dip is the lowest clear local minimum from 390 to 750 nm, and its place is only rough.", "r²SCAN puts the filled d bands of Au too high, so any transitions from them begin too low, in a true metal by some tenths of an eV. These are the figures of the magnetic order that is given, and can change much with that order. The plasma energy and colour can be far off if the moments are false.", "The lowest plasmon is taken as the first energy at which ε₁ rises through zero with an ε₂ under 2, or under 5 if that zero is sharp. The strongest peak of energy loss can lie far higher. Over 8 eV ε₁ often grazes zero, so the plasmon can be many eV wide, and another zero could have counted. Its energy hasn't been tested against measurement.", "The remaining notes are on the crystal's structure and ground state.", "r²SCAN puts the magnetic metals Cr, Fe and Co too low in energy beside many of their compounds, so one that has been made can seem unstable, most of all where that element is among its competing phases.", "r²SCAN can give a metal moments that are too large, or that the real one lacks, and can choose the wrong order."], "structure": {"cell": {"a": 3.318, "c": 13.436}, "sites": [["Sc", "2g", 0, 0, 0.1124], ["Sc", "2g", 0, 0, 0.3705], ["Co", "1c", 0.5, 0.5, 0], ["Au", "1d", 0.5, 0.5, 0.5], ["Au", "2h", 0.5, 0.5, 0.2413]], "relaxed_in": "r²SCAN", "starting_structure": "a calculated one from the Alexandria database"}, "values": {"unscreened_plasma_energy_of_free_electrons_eV": 5.09, "least_unscreened_plasma_energy_over_polarisations_eV": 4.02, "polarisation_of_plasmon_and_onset": "across c", "lowest_plasmon_eV": 12.37, "interband_onset_eV": null, "reflectance_percent": {"450 nm": 34, "550 nm": 36, "633 nm": 43, "650 nm": 44}, "permittivity_at_633_nm": {"ε1": -0.8, "ε2": 9.1}, "dip_in_reflectance": {"wavelength_nm": 480, "reflectance_percent": 33}, "interband_ε2": {"0.5 eV": 49, "0.75 eV": 27, "1 eV": 16, "1.25 eV": 8.4, "1.5 eV": 9.3, "2 eV": 8.7, "3 eV": 8.8, "5 eV": 7.1}, "plasmonic_quality_−ε1/ε2_at_633_nm": 0.09, "colour_CIELAB": {"L*": 67, "a*": 6, "b*": 5, "C*": 8}, "sunlight_absorbed_by_an_opaque_piece_percent": 44, "daylight_through_a_10_nm_film_percent": 47, "width_of_hyperbolic_range_eV": 0.0, "absorption_of_a_small_sphere_in_water_um2_per_um3": {"400 to 700 nm": 21, "700 to 1350 nm": 10}, "mean_interband_ε2_from_800_to_2500_nm": 19}, "ground_state": {"method": "r²SCAN", "program": "dft", "energy_above_hull_meV_per_atom": 10, "magnetic_order": "ferromagnetic"}, "notes_on_the_results": {"notes": ["The free electrons' plasma energy is 5.09 eV (5.5 across c and 4.0 along c). The plasmon is given for light polarised across c, where the crystal conducts best. That polarisation's ε₁ first rises through zero at 1.81 eV, but with an ε₂ of 9.2 that is too damped to count as a plasmon. The lowest zero that is sharp, or has little loss, is the plasmon at 12.37 eV.", "Up to 8 eV, the mean ε₂ of the transitions between bands has local peaks of 10 at 3.3 eV and 10 at 5.9 eV. For light polarised across c, the ε₂ of the transitions between bands is already over 1 at 0.3 eV, the lowest energy that is looked at, so no onset is given. A clear window, in which it stays under 1 just above the plasmon, is looked for only where the plasmon lies under 5 eV.", "At 633 nm, depending on the polarisation, it reflects 42% across c and 46% along c, a contrast of 5 points by the unrounded values.", "Between 0.5 and 5 eV, a small sphere of it in water absorbs with its most prominent peak at 4.88 eV, where its cross-section for each volume is 50 μm² per μm³ and ε is 0.79 + 6.5i for the polarisation that absorbs most. The sphere's plasmon needs ε₁ near −3.5 and a small ε₂.", "From 5.77 eV to 6.10 eV, ε₁ is negative for one polarisation and positive for another, and that is the widest of several such stretches. But to count as hyperbolic it has to be larger in size than ε₂ in both, and no such range is 0.05 eV wide. Within that stretch it comes nearest at 5.93 eV, where ε is −1.8 + 10i across c and 2.0 + 11i along c."]}, "run_times": {"this_property": ["r²SCAN single point with independent-particle optics (8 atoms, 968 k-points, 484-point k-mesh for the optics, 133 bands, k·p interpolation between the k-points, spin-polarised): 62 s on 16 vCPUs (AMD EPYC)."]}}